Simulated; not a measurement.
{"reaction": "[B(SMe)3]2 → 2 B(SMe)3", "what": "Splitting the dimer of tris(methanethiolato)borane, in the gas", "ligands": {"SMe": "methanethiolato"}, "about": "Each species is calculated as one uncharged molecule in vacuum, in its lowest form found, whatever its form in a real solid, liquid or vapour. Molecules are chosen to fill series, and some have never been made.", "series": ["Splitting the dimer of M(SMe)3, in the gas", "Splitting the dimer of BZ3, in the gas"], "method": {"program": "The DFT code, in Gaussian basis sets, with all electrons and scalar relativity (X2C).", "structures": "Shapes, conformers and spins were searched with the learned potential OrbMol-v2. The lowest few of each spin were then relaxed in PBE0-D3(BJ), which also gave the harmonic vibrations. That used x2c-TZVPPall on C and H, and the energies' basis on other atoms.", "energies": "Single points on those structures, each with a search for lower electronic states, in x2c-TZVPPall (quadruple zeta from K on) with added diffuse functions, and with no counterpoise correction. Open shells are unrestricted, and so is a singlet where that lowers it. Each species has the spin that is lowest in ωB97M-V, which is the main method. ωB97M(2) is a double hybrid.", "CCSD(T)": "On restricted Hartree–Fock orbitals, in x2c-TZVPPall, plus MP2's change on going to x2c-QZVPPall with added diffuse functions. Hf to Hg instead have cc-pwCVTZ-PP and cc-pwCVQZ-PP, with core potentials. The valence is correlated, with any shells just under it, and the rest is frozen. It isn't extrapolated to a complete basis.", "thermal_terms": "An ideal gas at 1 bar, of rigid rotors with PBE0-D3(BJ)'s unscaled harmonic vibrations. The entropy of modes under about 100 cm⁻¹ is damped by Grimme's formula. Only one conformer counts, so entropies and free energies of floppy molecules are rough. All the methods share these terms, and the spin–orbit shift.", "charges_and_bond_orders": "Intrinsic charges and spin populations come from the DFT code's own form of intrinsic atomic orbitals, and bond orders are Wiberg–Mayer indices in similar orbitals.", "spin_orbit_coupling": "Only degenerate radicals' first-order lowering is counted, from their PBE0 orbitals, or for a free atom from the DFT code's built-in PBE atom."}, "check_against_measurements": "This reaction counts as unchecked, as the check had too few cases like it. On 20 measured enthalpies of splitting dimers (halides of Li, Na, K, Al, Ga, In, Sn and Fe, and Al2Me6), ωB97M-V is off by a mean of 5 kJ/mol (3.1%), and passes the marks that were set beforehand.", "check_of_the_search": "Of 139 random reactions that were searched again, with 2.5 times the effort and other random starts, 0 of 263 species and 2 of 32 saddles came out over 4 kJ/mol lower. The largest fall in a barrier was 41 kJ/mol (13%). The reaction enthalpies moved by a mean of 0.1 kJ/mol (0.04%). That leaves out 1 whose repeat hadn't ended.", "products_less_reactants": {"enthalpy_at_298_K_kJ_per_mol": {"ωB97M-V": 36.3, "PBE0-D3(BJ)": 37.2, "r²SCAN-D4": 29.3, "ωB97M(2)": 32.9, "CCSD(T)": 33.1}, "agreement": "The 5 values agree on its sign. They span 8 kJ/mol, or 22% of ωB97M-V's.", "its_parts_kJ_per_mol": {"ωB97M-V electronic energy": 41.2, "spin–orbit shift": 0.0, "PBE0-D3(BJ) zero-point energy": -2.8, "heating to 298 K": -2.1}, "PBE0-D3(BJ)_entropy_at_298_K_J_per_mol_K": 180, "ωB97M-V_Gibbs_energy_at_1_bar_kJ_per_mol": {"298 K": -17, "500 K": -57, "700 K": -96}, "D3(BJ)_dispersion's_part_of_PBE0's_value_kJ_per_mol": 36.8}, "ceilings_on_the_rate": {"method": "A rough ceiling, as no path was searched: the equilibrium constant, times the rate at which the two products would rejoin if every collision of hard spheres 5 Å across did so, and at most kT/h. A barrier to rejoining, a change of spin or the need to line up makes the real rate lower, perhaps by powers of ten. It's the forward rate alone, in the high-pressure limit, so a small molecule at a reactor's pressure can be far slower, and a surface far faster. The rates aren't checked against measurements, and an error of 10 kJ/mol changes one 8-fold at 300 °C. The methods share their entropies, whose error can be tenfold too, and isn't in the spread.", "200 °C": "In every method it's at the cap that kT/h sets, 10^13.0 per s, so the energies don't limit it.", "300 °C": "In every method it's at the cap that kT/h sets, 10^13.1 per s, so the energies don't limit it.", "400 °C": "In every method it's at the cap that kT/h sets, 10^13.1 per s, so the energies don't limit it."}, "species": [{"species": "[B(SMe)3]2", "name": "tris(methanethiolato)borane dimer", "formula": "C6H18B2S6", "spin": "singlet", "starts_relaxed": {"by the learned potential": 72, "by DFT, until clearly higher": 3}, "in_PBE0-D3(BJ)": {"bonds_to_the_centre": [{"ligand": "SMe", "count": 6, "distances_Å": {"B–S": 1.798}, "bond_order": 1.25, "relaxed_force_constant_N_per_m": 316, "ligand's_intrinsic_charge_e": 0.08}], "angles_degrees": {"S–B–S": [120]}, "distance_between_the_centres_Å": 3.605, "bond_order_between_the_centres": 0.0, "centre's_charge_e": {"intrinsic": -0.22, "Bader": 1.71}, "dipole_moment_D": 0.01, "highest_filled_level_eV": -6.66, "orbital_gap_eV": 6.27, "zero_point_energy_kJ_per_mol": 646.1, "entropy_at_298_K_J_per_mol_K": 653, "strongest_harmonic_infrared_bands_[cm⁻¹,km/mol]": [[944, 317], [1018, 107], [1464, 44], [1472, 47], [3063, 110]], "atoms_Å": "B 0.000 0.000 0.000; C -0.152 -2.285 1.668; S 0.977 -0.972 1.155; H -0.491 -2.860 0.809; H -1.002 -1.858 2.199; H 0.408 -2.933 2.340; C 2.385 1.526 -0.099; S 0.723 1.439 -0.799; H 2.937 0.609 -0.298; H 2.327 1.709 0.973; H 2.886 2.362 -0.584; C -2.231 0.755 -1.574; S -1.681 -0.499 -0.397; H -2.257 1.731 -1.092; H -1.579 0.780 -2.446; H -3.236 0.475 -1.883; B -1.208 2.054 2.705; C -1.057 4.340 1.039; S -2.187 3.030 1.556; H -0.714 4.915 1.898; H -0.210 3.912 0.506; H -1.617 4.990 0.369; C -3.591 0.525 2.799; S -1.928 0.610 3.498; H -4.143 1.441 3.002; H -3.534 0.345 1.727; H -4.090 -0.313 3.282; C 1.025 1.296 4.276; S 0.474 2.552 3.101; H 1.052 0.321 3.791; H 0.373 1.269 5.147; H 2.031 1.576 4.584"}}, {"species": "B(SMe)3", "name": "tris(methanethiolato)borane", "formula": "C3H9BS3", "spin": "singlet", "starts_relaxed": {"by the learned potential": 32, "by DFT, until clearly higher": 1}, "in_PBE0-D3(BJ)": {"bonds_to_the_centre": [{"ligand": "SMe", "count": 3, "distances_Å": {"B–S": 1.798}, "bond_order": 1.25, "relaxed_force_constant_N_per_m": 318, "ligand's_intrinsic_charge_e": 0.07}], "angles_degrees": {"S–B–S": [120]}, "centre's_charge_e": {"intrinsic": -0.22, "Bader": 1.71}, "dipole_moment_D": 0.0, "highest_filled_level_eV": -6.8, "orbital_gap_eV": 6.47, "zero_point_energy_kJ_per_mol": 321.6, "entropy_at_298_K_J_per_mol_K": 417, "strongest_harmonic_infrared_bands_[cm⁻¹,km/mol]": [[941, 212], [1017, 76], [1469, 84], [3068, 41], [3165, 16]], "atoms_Å": "B 0.000 0.000 0.000; C -0.874 2.167 1.603; S 0.619 1.421 0.910; H -1.552 2.480 0.810; H -1.380 1.470 2.268; H -0.553 3.039 2.169; C -1.886 -1.834 -1.054; S -1.763 -0.347 -0.034; H -1.508 -1.646 -2.057; H -1.337 -2.658 -0.601; H -2.942 -2.089 -1.107; C 2.759 -0.329 -0.555; S 1.144 -1.072 -0.879; H 3.494 -0.945 -1.069; H 2.974 -0.324 0.513; H 2.801 0.686 -0.945"}}], "notes_on_the_results": {"remarks": ["The lowest dimer found is a loose pair, with no bonded bridge."]}, "run_times": ["search over shapes, conformers and spins, with the learned potential OrbMol-v2, 2 runs (16 to 32 atoms): 66 to 435 s each on 4 vCPUs (AMD EPYC).", "PBE0-D3(BJ) relaxations and vibrations, in the DFT code (32 atoms): 412 s on 16 vCPUs (AMD EPYC).", "single points in four functionals, with PBE0's charges and bond orders, in the DFT code (32 atoms): 216 s on 16 vCPUs (AMD EPYC).", "PBE0-D3(BJ) relaxations and vibrations, in the DFT code (16 atoms): 95 s on 8 vCPUs (AMD EPYC).", "single points in four functionals, with PBE0's charges and bond orders, in the DFT code (16 atoms): 85 s on 8 vCPUs (AMD EPYC).", "CCSD(T) in a triple-zeta basis, and MP2 in a quadruple-zeta one, in the DFT code (32 atoms): 55 s on one H200.", "CCSD(T) in a triple-zeta basis, and MP2 in a quadruple-zeta one, in the DFT code (16 atoms): 170 s on 16 vCPUs (AMD EPYC)."]}